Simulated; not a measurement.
{"formula": "Ca3Ag4Bi4", "space_group": "Immm", "property": "electric field gradients and quadrupole couplings", "method": {"name": "r²SCAN+rVV10", "program": "dft", "known_error": "In our tests on 74 crystals, 83 quadrupole couplings of various elements lay typically 10% from the measured ones, and within 25% four times in five, though small ones can be far off."}, "notes": ["The gradients are for atoms at rest. Vzz is the tensor's principal value of largest size. A coupling is the size of eQVzz/h, for the isotope's tabulated quadrupole moment Q (Stone, IAEA, INDC(NDS)-0833, 2021, and for Bi arXiv:2503.19488). A site's number counts its element's sites in the structure's order. The gradients are calculated with harder PAW data than usual, which can change the gradients at elements other than Bi by about a tenth.", "Spin–orbit coupling is left out, which can move the gradients at and beside Bi. In our tests it moved some heavy elements' by next to nothing, and Bi's in Bi₂Se₃ by over half."], "caution": "Some of these results are doubtful; see the notes after them.", "structure": {"cell": {"a": 4.772, "b": 7.628, "c": 15.781}, "sites": [["Ca", "2a", 0, 0, 0], ["Ca", "4j", 0.5, 0, 0.3727], ["Ag", "8l", 0, 0.3045, 0.3263], ["Bi", "4h", 0, 0.2067, 0.5], ["Bi", "4i", 0, 0, 0.217]], "relaxed_in": "r²SCAN+rVV10", "starting_structure": "a calculated one from the Alexandria database"}, "values": {"sites": {"Ca1": {"Vzz_1e21_V_per_m2": 0.53, "asymmetry": 0.89, "isotope": "43Ca", "quadrupole_coupling_size_MHz": 0.522, "highest_NQR_line_MHz": 0.102}, "Ca2": {"Vzz_1e21_V_per_m2": 0.71, "asymmetry": 0.7, "isotope": "43Ca", "quadrupole_coupling_size_MHz": 0.703, "highest_NQR_line_MHz": 0.143}, "Ag": {"Vzz_1e21_V_per_m2": 2.19, "asymmetry": 0.47}, "Bi1": {"Vzz_1e21_V_per_m2": 60.1, "asymmetry": 0.7, "Vzz_axis": "along b (towards a neighbouring Bi)", "isotope": "209Bi", "quadrupole_coupling_size_MHz": 613, "highest_NQR_line_MHz": 97.9}, "Bi2": {"Vzz_1e21_V_per_m2": -37.5, "asymmetry": 0.28, "Vzz_axis": "along c", "isotope": "209Bi", "quadrupole_coupling_size_MHz": 383, "highest_NQR_line_MHz": 63.4}}}, "ground_state": {"method": "r²SCAN+rVV10", "program": "dft", "energy_above_hull_meV_per_atom": 59, "magnetic_order": "none"}, "notes_on_the_results": {"notes": ["By Löwdin's projections, Bi1's p orbital along the axis of Vzz holds 1.09 electrons, and the two across it 1.43 each on average; Bi2's p orbital along the axis of Vzz holds 1.45 electrons, and the two across it 1.32 each on average. These counts move charge from anions to cations, so they compare only between sites with like neighbours, and to about 0.03 electron. In our tests such counts followed large changes of a gradient, but not always those of about 10%.", "At Ca1, Ca2 and Ag, a coarser mesh of k-points may change the gradient by up to a quarter, or by 0.04 × 10²¹ V/m² where it is small.", "Where the asymmetry is near 1, Vzz's sign and axis say little."]}, "run_times": {"this_property": ["r²SCAN+rVV10 single point with electric field gradients, 2 runs (11 atoms, 800 eV cutoff): 36 s (384 k-points) and 47 s (648 k-points) on 16 vCPUs (AMD EPYC).", "r²SCAN+rVV10 single point (11 atoms, 384 k-points): 20 s on 16 vCPUs (AMD EPYC).", "Together these used 27 vCPU-minutes."]}}